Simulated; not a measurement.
{"formula": "CsGdCdSe3", "space_group": "Cmcm", "property": "the gap and the moments in HISS, a hybrid with two range separations", "method": {"name": "a middle-range hybrid, starting from the crystal as relaxed in r²SCAN+rVV10", "program": "dft", "run_in": "HISS", "in_general": "HISS has exact exchange only at middle range (Lucero et al., 2012). Spin–orbit coupling and zero-point motion are left out. Allowing for those, in our tests it usually beat HSE06 in main-group semiconductors above 1.5 eV (tetrahedral ones mostly within 0.3), copper and silver halides, and wide-gap ionic crystals, though there it stays too narrow. Narrower gaps were too wide, and transition-metal oxides' by up to 3 eV. The DFT code gives the levels and the moments, and our own scripts find the band edges among them.", "caveats": ["The authors of HISS fitted its three parameters partly to the band gaps of a small set of solids, and this crystal may have been among them."]}, "notes": ["The DFT code calculated the crystal as relaxed in r²SCAN+rVV10, with no atom moved and in its magnetic order, in HISS, which has exact exchange only at middle range, on PBE: at most 36%, where two electrons are 0.8 Å apart, and none where they meet or are far apart."], "structure": {"cell": {"a": 4.281, "b": 15.797, "c": 11.156}, "sites": [["Cs", "4c", 0, 0.2571, 0.25], ["Gd", "4a", 0, 0, 0], ["Cd", "4c", 0, 0.5423, 0.25], ["Se", "4c", 0, 0.9403, 0.25], ["Se", "8f", 0, 0.3782, 0.5463]], "relaxed_in": "r²SCAN+rVV10", "starting_structure": "a measured one from the Crystallography Open Database"}, "values": {"band_gap_by_HISS_in_eV": 3.51, "excess_of_the_least_direct_gap_over_the_band_gap_by_HISS_in_eV": 0}, "notes_on_the_results": {"notes": ["Band gap (HISS): 3.51 eV, direct. That is in the zone of the magnetic cell, which is twice as large as the crystal's primitive cell and folds its bands. r²SCAN+rVV10's own gap is 2.55 eV, and its least direct gap is 2.57 eV.", "Moments in HISS: Gd 7.01 (6.99 before) μB, with a net moment of 0.00 μB per formula unit."]}, "run_times": {"this_calculation": ["HISS single point with band energies (24 atoms, 12 k-points, bands at 6 k-points, spin-polarised): 8.4 min on 32 vCPUs (AMD EPYC)."]}}